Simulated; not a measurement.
{"formula": "HfFeRuGe", "space_group": "F-43m", "property": "phonon spectrum", "method": {"name": "harmonic phonons by finite displacements in r²SCAN", "program": "The DFT code for the forces and phonopy 4.13 for the interpolation, with our own scripts for the force constants and sums", "known_error": "In our tests of r²SCAN on insulators without moments, the highest optical frequency at Γ, without any longitudinal shift, was typically 1.3% from the measured one (91 crystals) and the entropy at 298 K 1.2% (62), with nine in ten within about 6 and 4%, but one soft polar mode was 30% too low."}, "notes": ["The force constants are from frozen waves at 6 distinct wavevectors, on a superlattice that is at least 12 Å across.", "The LO–TO splitting is from Born charges and ε∞ found by perturbation theory with r²SCAN.", "The optical frequencies at Γ are without the shift of the longitudinal modes.", "The sums over the modes are given whether or not the crystal survives to each temperature, and leave out anharmonicity and thermal expansion.", "An instability between the calculated wavevectors could be missed, as could a weak one to a uniform strain.", "The Debye temperature is that of a Debye spectrum with the same mean frequency, and can lie far from the usual one, which rests on the sound waves.", "The dispersion's lines are in the reciprocal axes of the conventional cell, and run from Γ up to the wave that doubles the primitive cell. A point with * is interpolated, which is least sure for the lowest branches, and can make a real mode imaginary. At ζ = 0 the longitudinal modes have their shift for that direction.", "The values leave out spin–orbit coupling.", "The remaining notes are on the crystal's structure and ground state.", "r²SCAN puts the magnetic metals Cr, Fe and Co too low in energy beside many of their compounds, so one that has been made can seem unstable, most of all where that element is among its competing phases.", "In an intermetallic compound, boride, carbide or silicide of a transition metal, the gap in r²SCAN can be too wide as well as too narrow."], "structure": {"cell": {"a": 6.094}, "sites": [["Hf", "4a", 0, 0, 0], ["Fe", "4c", 0.25, 0.25, 0.25], ["Ru", "4d", 0.75, 0.75, 0.75], ["Ge", "4b", 0.5, 0.5, 0.5]], "relaxed_in": "r²SCAN", "starting_structure": "a calculated one from the Open Quantum Materials Database"}, "values": {"has_imaginary_modes": false, "highest_frequency_cm-1": 285, "optical_frequencies_at_gamma_cm-1": [183, 183, 183, 207, 207, 207, 254, 254, 254], "highest_longitudinal_frequency_at_gamma_cm-1": 275, "frequencies_at_zone_boundary_cm-1": {"L": [106, 106, 165, 165, 173, 194, 217, 222, 222, 226, 226, 256], "X": [124, 124, 129, 160, 160, 193, 193, 208, 242, 242, 249, 251]}, "dispersion_cm-1": {"(ζ, 0, 0)": {"ζ = 0": [0, 0, 0, 183, 183, 185, 207, 207, 251, 254, 254, 275], "ζ = 1/4*": [40, 40, 75, 180, 181, 181, 206, 206, 249, 250, 250, 280], "ζ = 1/2": [78, 78, 134, 173, 175, 175, 202, 202, 238, 243, 243, 285], "ζ = 3/4*": [109, 109, 137, 166, 166, 196, 196, 203, 224, 242, 242, 277], "ζ = 1": [124, 124, 129, 160, 160, 193, 193, 208, 242, 242, 249, 251]}, "(ζ, ζ, 0)": {"ζ = 0": [0, 0, 0, 183, 183, 185, 207, 207, 251, 254, 254, 275], "ζ = 1/4*": [57, 57, 101, 175, 180, 183, 205, 214, 245, 245, 247, 273], "ζ = 1/2": [100, 106, 142, 170, 185, 191, 200, 222, 227, 229, 237, 257], "ζ = 3/4*": [122, 125, 131, 162, 175, 201, 202, 208, 231, 236, 240, 250], "ζ = 1": [124, 124, 129, 160, 160, 193, 193, 208, 242, 242, 249, 251]}, "(ζ, ζ, ζ)": {"ζ = 0": [0, 0, 0, 183, 183, 185, 207, 207, 251, 254, 254, 275], "ζ = 1/8*": [36, 36, 64, 182, 182, 182, 209, 209, 249, 250, 250, 274], "ζ = 1/4*": [68, 68, 121, 178, 178, 179, 213, 213, 241, 242, 242, 269], "ζ = 3/8*": [94, 94, 162, 170, 170, 183, 217, 217, 227, 233, 233, 260], "ζ = 1/2": [106, 106, 165, 165, 173, 194, 217, 222, 222, 226, 226, 256]}}, "density_of_states": {"bin_width_cm-1": 20, "percent_of_modes": [0, 0, 1, 2, 3, 8, 8, 3, 14, 12, 16, 19, 10, 4, 0]}, "mean_frequency_cm-1": 188, "mean_frequency_by_element_cm-1": {"Hf": 152, "Fe": 222, "Ru": 199, "Ge": 180}, "debye_temperature_of_the_mean_frequency_K": 361, "widest_gap_cm-1": 0, "zero_point_energy_meV_per_atom": 35.0, "vibrational_free_energy_meV_per_atom": {"50 K": 35, "100 K": 32, "200 K": 17, "298 K": -8, "600 K": -130, "1000 K": -349}, "vibrational_entropy_J_per_K_mol_atoms": {"50 K": 1.7, "100 K": 8.0, "200 K": 20.5, "298 K": 29.5, "600 K": 46.2, "1000 K": 58.8}, "isochoric_heat_capacity_J_per_K_mol_atoms": {"50 K": 4.6, "100 K": 14.1, "200 K": 21.3, "298 K": 23.2, "600 K": 24.5, "1000 K": 24.8}, "isochoric_specific_heat_at_298_K_J_per_g_K": 0.227, "mean_on_site_force_constant_N_per_m": {"Hf": 272, "Fe": 166, "Ru": 251, "Ge": 146}, "rms_displacement_along_one_axis_at_298_K_Å": {"Hf": 0.053, "Fe": 0.061, "Ru": 0.054, "Ge": 0.064}, "rms_displacement_along_one_axis_at_0_K_Å": {"Hf": 0.027, "Fe": 0.038, "Ru": 0.031, "Ge": 0.037}}, "ground_state": {"method": "r²SCAN", "program": "dft", "energy_above_hull_meV_per_atom": 227, "magnetic_order": "none"}, "notes_on_the_results": {"notes": ["The zone's boundary is listed only where a wave doubles the cell. The softest mode there has 65% of its kinetic energy on Hf and 24% on Ru, and moves the atoms mostly across the wavevector. Hf moves furthest.", "The spectrum has no gap wider than 6 cm⁻¹."]}, "run_times": {"this_property": ["r²SCAN single point, 5 runs (4 atoms, 1,024 k-points): 12 to 55 s each on 4 vCPUs (Intel Xeon), summing to 3.9 min.", "r²SCAN single point, 14 runs: from 15 s (8 atoms, 512 k-points) to 75 s (16 atoms, 256 k-points) on 16 vCPUs, summing to 9.0 min.", "r²SCAN DFPT permittivity and Born charges with their ground state (4 atoms, 9×9×9 k-mesh, 14×14×14 k-mesh for the density and further k-points of its own for the field's response): 58 s on 4 vCPUs (Intel Xeon).", "phonopy, phonon spectrum and thermal properties from given force constants (4 atoms): 3 s on 4 vCPUs (AMD EPYC).", "phonopy, phonon density of states from given force constants (4 atoms): 3 s on 4 vCPUs (AMD EPYC).", "phonopy, phonon dispersion from given force constants (4 atoms): 3 s on 4 vCPUs (AMD EPYC).", "Together these used 2.7 vCPU-hours."]}}